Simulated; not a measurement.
{"formula": "K3Fe2(PO4)3", "space_group": "C2/c", "property": "orbital make-up of the electronic states", "method": {"name": "r²SCAN+U (U = 2.5 eV on Fe), with Löwdin's projections of the states", "program": "our DFT code", "known_error": "In our tests on eleven compounds of Cr to Ni, VASP's U, which acts on other orbitals than our DFT code's, gave the d states 1 to 9 points more of the valence edge, in one made the lowest empty state another band's, and moved the d states' centre up by up to 0.4 eV and the anion's p down by up to 0.6 in the five where those were compared, while another choice of orbitals often changes a share by 10 to 60% of itself."}, "notes": ["Our DFT code projects the states on free atoms' orbitals, made orthogonal by Löwdin's method, and our own script averages over energy, so counts and shares are approximate.", "A shell's centre is the mean energy of the middle 80% of its filled states, over all its element's atoms, and its marks are the means around their 10% and 90% points. Its count includes its share of the bonds, so a formally empty shell has one too.", "What a shell has below the lowest energy that is counted, as in the 2s bands of N, O and F, is left out, so its count can be short.", "Energies are from the valence-band top, and states are counted down to −12 eV, or −17 for K 3p. A shell may have gaps between its marks, so its centre is a mean and needn't be a level. Weight in a distant band can pull a mark far out, and the centre too.", "The U lowers the filled states of the shell that it acts on and raises the empty ones, so these figures depend on its size.", "The shares of the highest filled and the lowest empty state are means over any states that are degenerate with them. Those within 0.3 eV can differ, since a flatter band nearby can outweigh that state.", "The rest of the states lies in shells that aren't named, such as most elements' outer s, or in no orbital, as between the atoms. Most metals' empty p shells aren't projected on, so their neighbours' counts and shares take in part of that weight.", "The remaining notes are on the crystal's structure and ground state.", "In our tests on oxides, the gap in r²SCAN with a U missed measured ones by 0.5 eV on average, and was about as often too wide as too narrow.", "r²SCAN+U can choose the wrong magnetic order, or give one to a crystal that really has none."], "structure": {"cell": {"a": 16.321, "b": 9.472, "c": 16.752, "beta": 118.59}, "sites": [["K", "4c", 0.25, 0.25, 0], ["K", "4e", 0, 0.2268, 0.25], ["K", "8f", 0.078, 0.1083, 0.6807], ["K", "8f", 0.2065, 0.3644, 0.5822], ["Fe", "8f", 0.0317, 0.2567, 0.0333], ["Fe", "8f", 0.1792, 0.4868, 0.8247], ["P", "8f", 0.0143, 0.4746, 0.8776], ["P", "8f", 0.1259, 0.0251, 0.4812], ["P", "8f", 0.194, 0.2732, 0.1898], ["O", "8f", 0.023, 0.3605, 0.5832], ["O", "8f", 0.0426, 0.3873, 0.4322], ["O", "8f", 0.0638, 0.4848, 0.2167], ["O", "8f", 0.0744, 0.1285, 0.5132], ["O", "8f", 0.0964, 0.1274, 0.9877], ["O", "8f", 0.1009, 0.4137, 0.8759], ["O", "8f", 0.1113, 0.1751, 0.1703], ["O", "8f", 0.1098, 0.054, 0.3859], ["O", "8f", 0.1583, 0.3681, 0.105], ["O", "8f", 0.2198, 0.3122, 0.7994], ["O", "8f", 0.2305, 0.3555, 0.28], ["O", "8f", 0.2322, 0.0406, 0.5501]], "relaxed_in": "r²SCAN+U (U = 2.5 eV on Fe)", "starting_structure": "a calculated one from the Materials Project"}, "values": {"filled_shells": {"K 3p": {"electrons_per_atom": 6.0, "centre_eV": -11.39, "lower_mark_eV": -11.7, "upper_mark_eV": -11.1}, "Fe 3d": {"electrons_per_atom": 5.6, "centre_eV": -5.7, "lower_mark_eV": -7.6, "upper_mark_eV": -1.9}, "P 3p": {"electrons_per_atom": 1.0, "centre_eV": -4.93, "lower_mark_eV": -6.8, "upper_mark_eV": -2.5}, "O 2p": {"electrons_per_atom": 5.1, "centre_eV": -2.74, "lower_mark_eV": -6.5, "upper_mark_eV": -0.5}}, "shares_within_0.3_eV_of_the_valence_band_top_percent": {"O 2p": 93, "Fe 3d": 5, "the rest": 2}, "shares_within_0.3_eV_of_the_conduction_band_bottom_percent": {"Fe 3d": 88, "O 2p": 9, "P 3p": 1, "the rest": 2}, "shares_of_the_highest_filled_state_percent": {"O 2p": 91, "Fe 3d": 6, "the rest": 2}, "shares_of_the_lowest_empty_state_percent": {"Fe 3d": 87, "O 2p": 11, "P 3p": 1, "the rest": 2}}, "ground_state": {"method": "r²SCAN+U", "program": "our DFT code", "energy_above_hull_meV_per_atom": 0, "magnetic_order": "antiferromagnetic"}, "notes_on_the_results": {"notes": ["The highest energy at which K 3p holds most of the states is −11.06 eV, and the next band begins 2.30 eV above that."]}, "run_times": {"this_property": ["Our DFT code, r²SCAN+U single point with density of states (80 atoms, 4×4×4 k-mesh, 7×7×7 k-mesh for the density of states, spin-polarised): 22 min on 32 vCPUs (AMD EPYC)."]}}